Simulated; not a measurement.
{"formula": "La2Ti2O7", "space_group": "C2/m", "property": "band gap under pressure", "method": {"name": "r²SCAN, from cells of slightly less and more volume with the shape and atoms relaxed, at 0 K", "program": "dft", "known_error": "In our tests of r²SCAN on nine mostly stiff crystals without moments, the gap's dE/d ln V was on average 1.0 eV from the measured one and its dE/dP 7 meV per GPa, though a soft crystal's error per GPa can be many times that."}, "notes": ["The remaining notes are on the crystal's structure and ground state.", "In a wide-gap oxide of Ti, V, Nb, Ta, Mo or W, the gap in r²SCAN is typically 0 to 15% below the measured edge of absorption, by our tests."], "caution": "Some of these results are doubtful; see the notes after them.", "values": {"gap_slope_with_pressure_meV_per_GPa": null, "gap_slope_with_log_volume_eV": null, "least_direct_gap_slope_with_log_volume_eV": 0.34, "hydrostatic_bulk_modulus_GPa": 81.5}, "structure": {"cell": {"a": 7.484, "b": 9.592, "c": 5.157, "beta": 101.18}, "sites": [["La", "4g", 0, 0.3005, 0], ["Ti", "4i", 0.2292, 0, 0.418], ["O", "2c", 0, 0, 0.5], ["O", "4i", 0.3955, 0, 0.725], ["O", "8j", 0.2437, 0.1552, 0.2221]], "relaxed_in": "r²SCAN", "starting_structure": "a calculated one from the Alexandria database"}, "ground_state": {"method": "r²SCAN", "program": "dft", "energy_above_hull_meV_per_atom": 88, "band_gap_eV": 4.58, "magnetic_order": "none"}, "notes_on_the_results": {"notes": ["With 2% less and more volume (steps of 0.02 in ln V), and the shape and atoms relaxed, the pressure changes by +1.53 and −1.73 GPa, which is a bulk modulus of 81.5 GPa. Each 1% of volume changes a by −0.07%, b by 0.85% and c by 0.34%, and the angles too.", "The r²SCAN gap changes by +7 meV when squeezed and by −35 meV when stretched. Those make no single slope, as the bottom of the conduction bands moves to another k-point when squeezed. The squeezed side alone gives a dE/d ln V of −0.34 eV and the stretched side −1.73, and neither counts as a result.", "The least direct gap changes by −10 meV when squeezed and by +3 meV when stretched, so its dE/d ln V is 0.34 eV and its dE/dP is −4.2 meV per GPa. The two sides differ, so that slope is rough.", "A slope of under 1 eV in the volume is within the method's error, so even its sign is unsure.", "The remaining notes are on the crystal's structure and ground state.", "The crystal lies 88 meV per atom above another structure of this formula, a measured one (COD 1001022) in space group P2_1."]}, "run_times": {"this_property": ["r²SCAN relaxation in a fixed cell, 9 runs (11 atoms, 252 k-points): from 9 s (2 steps) to 19 s (5 steps) on 16 vCPUs (AMD EPYC), summing to 2.1 min.", "r²SCAN single point with band energies, 3 runs (11 atoms, 48 k-points, bands at 67 k-points): 12 to 13 s each on 4 vCPUs (AMD EPYC), summing to 38 s.", "Together these used 36 vCPU-minutes."]}}